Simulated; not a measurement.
{"formula": "Cs2PbCeSe4", "space_group": "P2/m", "property": "electric field gradients and quadrupole couplings", "method": {"name": "r²SCAN+rVV10", "program": "dft", "known_error": "In our tests on 74 crystals, 83 quadrupole couplings of various elements lay typically 10% from the measured ones, and within 25% four times in five, though small ones can be far off."}, "notes": ["The gradients are for atoms at rest. Vzz is the tensor's principal value of largest size. A coupling is the size of eQVzz/h, for the isotope's tabulated quadrupole moment Q (Stone, IAEA, INDC(NDS)-0833, 2021). A site's number counts its element's sites in the structure's order.", "Spin–orbit coupling is left out, which can move the gradients at and beside Pb and Ce. In our tests it moved some heavy elements' by next to nothing, and Bi's in Bi₂Se₃ by over half.", "We haven't compared a gradient at Pb with measurement, so the known error doesn't cover it.", "The remaining notes are on the crystal's structure and ground state.", "r²SCAN leaves the 4f electron of trivalent Ce at the Fermi level, which can make an insulator a metal. A partly filled 4f shell has several states in r²SCAN, and a calculation can end in one that is up to 0.1 eV per atom above the lowest.", "Without spin–orbit coupling, the gap in r²SCAN+rVV10 of a compound of Pb, Bi or Po can be far wider than the real one, as it is in PbTe and Bi₂Te₃.", "With spin–orbit coupling a gap in r²SCAN+rVV10 is usually too narrow, so it needn't be nearer the real one than the gap without."], "caution": "Some of these results are doubtful; see the notes after them.", "values": {"sites": {"Cs1": {"Vzz_1e21_V_per_m2": -10.9, "asymmetry": 0.25, "Vzz_axis": "at 44° to its shortest bond (to Se)", "isotope": "133Cs", "quadrupole_coupling_size_MHz": 0.907, "highest_NQR_line_MHz": 0.193}, "Cs2": {"Vzz_1e21_V_per_m2": -13.7, "asymmetry": 0.21, "Vzz_axis": "at 41° to its shortest bond (to Se)", "isotope": "133Cs", "quadrupole_coupling_size_MHz": 1.14, "highest_NQR_line_MHz": 0.243}, "Pb": {"Vzz_1e21_V_per_m2": 4.04, "asymmetry": 0.21}, "Ce": {"Vzz_1e21_V_per_m2": null}, "Se1": {"Vzz_1e21_V_per_m2": -6.1, "asymmetry": 0.21}, "Se2": {"Vzz_1e21_V_per_m2": 4.61, "asymmetry": 0.18}}}, "structure": {"cell": {"a": 7.611, "b": 4.375, "c": 8.603, "beta": 106.71}, "sites": [["Cs", "1a", 0, 0, 0], ["Cs", "1e", 0.5, 0.5, 0], ["Pb", "1f", 0, 0.5, 0.5], ["Ce", "1g", 0.5, 0, 0.5], ["Se", "2m", 0.2538, 0, 0.6917], ["Se", "2n", 0.2869, 0.5, 0.3123]], "relaxed_in": "r²SCAN+rVV10", "starting_structure": "a calculated one from the Alexandria database"}, "ground_state": {"method": "r²SCAN+rVV10", "program": "dft", "energy_above_hull_meV_per_atom": 11, "magnetic_order": "none"}, "notes_on_the_results": {"notes": ["In 10²¹ V/m², Vzz comes out as +8.82 (asymmetry 0.82) at Ce. That isn't given as a value, since the f shell may be partly filled, and this calculation can't be relied on for which of its orbitals are filled.", "Where the asymmetry is near 1, Vzz's sign and axis say little.", "The remaining notes are on the crystal's structure and ground state.", "Its Ce comes out tetravalent, with no moment, which is doubtful in a compound without N, O, F or Cl: in our tests Ce was trivalent in all 30 such compounds that had a gap and a measured structure, though most of their formulas ask for that. So the real crystal, if it exists, may have moments on Ce, and then a narrower gap or none, whatever the method's usual error."]}, "run_times": {"this_property": ["r²SCAN+rVV10 single point with electric field gradients (8 atoms, 140 k-points): 29 s on 4 vCPUs (AMD EPYC)."]}}